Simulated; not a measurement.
{"formula": "Cs3Cu2MnCl9", "space_group": "P-3m1", "property": "Bader charges", "method": {"name": "r²SCAN+U+rVV10 (U = 3 eV on Cu and 1.7 eV on Mn), with Bader's analysis of the density", "program": "our DFT code", "known_error": "In our tests on over 100 crystals, our DFT code's and VASP's mean charges of an element differed by 0.01 e in the median, and by about 0.3 e at most, in perchlorates, where our DFT code's match a calculation with all the electrons."}, "notes": ["Sites are numbered by element in the order of the structure's list, and are given only where an element's atoms differ by 0.05 e or more.", "A Bader charge is not an oxidation state: in a salt it's usually smaller, and in an alloy it also counts how the atoms share the space.", "Our own script averages the atoms' charges, and gives any maximum of the density on a bond between two like atoms of a non-metal or metalloid to those atoms.", "Electrons between the atoms, as in an electride, count as an atom's unless the density has a maximum there.", "The remaining notes are on the crystal's structure and ground state.", "r²SCAN+U+rVV10 can choose the wrong magnetic order, or give one to a crystal that really has none."], "caution": "The crystal's structure or ground state is in some doubt; see the notes after the results.", "structure": {"cell": {"a": 7.004, "c": 8.58}, "sites": [["Cs", "1a", 0, 0, 0], ["Cs", "2d", "1/3", "2/3", 0.3306], ["Cu", "2d", "1/3", "2/3", 0.8409], ["Mn", "1b", 0, 0, 0.5], ["Cl", "3e", 0.5, 0, 0], ["Cl", "6i", 0.1674, 0.8326, 0.6669]], "relaxed_in": "r²SCAN+U+rVV10 (U = 3 eV on Cu and 1.7 eV on Mn)", "starting_structure": "a calculated one from the Alexandria database"}, "values": {"mean_charges_e": {"Cs": 0.86, "Cu": 0.93, "Mn": 1.52, "Cl": -0.66}, "charges_of_unlike_sites_e": {"Cl1": -0.63, "Cl2": -0.68}, "mean_basin_volumes_Å3": {"Cs": 32.1, "Cu": 11.1, "Mn": 10.5, "Cl": 26.2}}, "ground_state": {"method": "r²SCAN+U+rVV10", "program": "our DFT code", "energy_above_hull_meV_per_atom": 41, "magnetic_order": "ferrimagnetic"}, "notes_on_the_results": {"notes": ["The remaining notes are on the crystal's structure and ground state.", "The crystal's relaxation moved far from the starting structure.", "The ground state's Fermi level lies about 1.0 eV below a gap of about 2.3 eV, with 2 holes between them for every 15 atoms.", "The crystal comes out as a metal with its U, which suits insulators: a U favours moments, and an order of charges or orbitals that would open a gap can be missed."]}, "run_times": {"this_property": ["Our DFT code, r²SCAN+U+rVV10 single point with Bader charges (15 atoms, 384 k-points, spin-polarised): 71 s on 16 vCPUs (Intel Xeon)."]}}